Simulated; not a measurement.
{"formula": "Fe6OF11", "space_group": "Cm", "property": "magnetic ordering temperature, exchange couplings and magnons", "method": {"name": "r²SCAN+U (U = 2.5 eV on Fe) fit to collinear orders' energies, with a classical Monte Carlo", "program": "The DFT code and UppASD 6.0.2", "known_error": "On oxides and fluorides with a U it was mostly too low, and came within a quarter of the measured ordering temperature for 7 of 9 in our first test but only 1 of 11 in a second, where it gave 0.1 to 2 times the measured one, and it was far too high for a ferromagnetic iodide."}, "notes": ["These values belong to the calculated collinear order, which may well not be the real one, and another order would have others.", "The couplings are from the energies of collinear orders, with the relaxed crystal held. 38 runs were made, in cells of up to 36 atoms. The k-meshes have 24 to 48 points.", "The Curie–Weiss temperature is much rougher than an ordering temperature, and can have the wrong sign where couplings compete.", "A coupling's neighbours are the number of such pairs that an atom of its first site has, on average.", "With a U the couplings and magnons may still be too strong. Classical spins order too low, which can hide that in the temperature.", "An element's sites are numbered as they come in the structure.", "The remaining notes are on the crystal's structure and ground state.", "In our tests on five chlorides and bromides, the gap in r²SCAN with a U was up to 1.5 eV too narrow. We have tested no fluoride, whose gap may be several eV too narrow.", "r²SCAN+U can choose the wrong magnetic order, or give one to a crystal that really has none."], "caution": "Some of these results are doubtful; see the notes after them.", "values": {"curie_temperature_K": null, "mean_field_temperature_K": null, "curie_weiss_temperature_K": -261, "model_keeps_the_order": null, "magnon_bandwidth_meV": null, "mean_spins_with_what_they_induce_μB": {"Fe1": 4.0, "Fe2": 4.0, "Fe3": 5.0, "Fe4": 4.0, "Fe5": 4.0, "Fe6": 4.0}, "chief_couplings": [{"pair": "Fe1–Fe3", "distance_Å": 3.06, "neighbours": 1, "spins": "parallel", "J_meV": -16.5}, {"pair": "Fe2–Fe3", "distance_Å": 3.39, "neighbours": 1, "spins": "opposed", "J_meV": -82.6}, {"pair": "Fe2–Fe3", "distance_Å": 3.8, "neighbours": 2, "spins": "opposed", "J_meV": -5.5}, {"pair": "Fe3–Fe6", "distance_Å": 3.41, "neighbours": 1, "spins": "parallel", "J_meV": -3.1}, {"pair": "Fe1–Fe2", "distance_Å": 3.54, "neighbours": 1, "spins": "opposed", "J_meV": -5.8}, {"pair": "Fe1–Fe2", "distance_Å": 3.84, "neighbours": 1, "spins": "opposed", "J_meV": -1.5}, {"pair": "Fe3–Fe4", "distance_Å": 3.61, "neighbours": 1, "spins": "opposed", "J_meV": -7.4}, {"pair": "Fe3–Fe4", "distance_Å": 3.79, "neighbours": 1, "spins": "opposed", "J_meV": -11.7}, {"pair": "Fe3–Fe5", "distance_Å": 3.67, "neighbours": 2, "spins": "opposed", "J_meV": -3.9}, {"pair": "Fe3–Fe5", "distance_Å": 3.87, "neighbours": 1, "spins": "opposed", "J_meV": -4.5}, {"pair": "Fe1–Fe5", "distance_Å": 3.69, "neighbours": 3, "spins": "opposed", "J_meV": -2.5}, {"pair": "Fe4–Fe6", "distance_Å": 3.7, "neighbours": 1, "spins": "opposed", "J_meV": -1.0}, {"pair": "Fe4–Fe6", "distance_Å": 3.72, "neighbours": 2, "spins": "opposed", "J_meV": -3.1}, {"pair": "Fe2–Fe6", "distance_Å": 3.72, "neighbours": 2, "spins": "opposed", "J_meV": -2.3}, {"pair": "Fe2–Fe6", "distance_Å": 3.75, "neighbours": 1, "spins": "opposed", "J_meV": -2.6}, {"pair": "Fe5–Fe6", "distance_Å": 3.74, "neighbours": 1, "spins": "opposed", "J_meV": -3.2}, {"pair": "Fe1–Fe4", "distance_Å": 3.74, "neighbours": 2, "spins": "opposed", "J_meV": -2.9}, {"pair": "Fe1–Fe4", "distance_Å": 3.74, "neighbours": 1, "spins": "opposed", "J_meV": -2.2}]}, "structure": {"cell": {"a": 9.286, "b": 6.693, "c": 7.378, "beta": 109.35}, "sites": [["Fe", "2a", 0, 0, 0], ["Fe", "2a", 0.003, 0, 0.4813], ["Fe", "2a", 0.3074, 0, 0.3239], ["Fe", "2a", 0.3319, 0, 0.8219], ["Fe", "2a", 0.6607, 0, 0.1573], ["Fe", "2a", 0.6655, 0, 0.6528], ["O", "2a", 0.1054, 0, 0.2953], ["F", "2a", 0.2475, 0, 0.0373], ["F", "2a", 0.4206, 0, 0.6074], ["F", "2a", 0.5454, 0, 0.3462], ["F", "2a", 0.7645, 0, 0.9587], ["F", "2a", 0.9001, 0, 0.6871], ["F", "4b", 0.0005, 0.2993, 0.9796], ["F", "4b", 0.1649, 0.2042, 0.6651], ["F", "4b", 0.3274, 0.2958, 0.3244]], "relaxed_in": "r²SCAN+U (U = 2.5 eV on Fe)", "starting_structure": "a calculated one from the Alexandria database"}, "ground_state": {"method": "r²SCAN+U", "program": "dft", "energy_above_hull_meV_per_atom": 24, "magnetic_order": "ferrimagnetic"}, "notes_on_the_results": {"notes": ["They are fitted to E = −Σ J e·e over pairs of unit vectors, so a positive J favours parallel spins. There are 24 couplings, out to 3.9 Å, which take in those of longer bonds. Of the couplings, 5 are too small to tell from none, and taken as none. The fit misses the energies by 0.26 meV per spin, where those energies span 56 meV per spin.", "All of one atom's couplings add up to: Fe1 +6.54, Fe2 +108, Fe3 +105, Fe4 +34.4, Fe5 +23.1, Fe6 +14.4 meV. In such a sum each counts as positive where it favours this order. In the model, parallel spins lie 55 meV per spin above this order, with the structure held.", "Cooled in UppASD, the model ends in a spiral or canted state, 0.30 meV per spin below this order. That gain is 1.2% of the cooled state's energy. In that state the Fe1–Fe3 pairs at 3.06 Å that are parallel in this order have a mean cosine of 0.00, and the Fe1–Fe2 pairs at 3.54 Å that are opposed in this order have a mean cosine of −0.12. The gain is under twice what the fit misses its own energies by, so it doesn't show which state is really lower.", "In a classical Monte Carlo (UppASD) the cooled state orders at 82 K, against 374 K in mean field. Since that state isn't the collinear order that was calculated, neither of its temperatures is given as a value. In a ferrimagnet the Curie–Weiss temperature describes only the susceptibility far above the transition, and says little about the transition itself.", "With the same couplings, quantum spins that all had one S would have mean-field and Curie–Weiss temperatures (S + 1)/S times as large as these classical ones. But the model's moments differ in size, and if the real spins do too, no such factor holds."]}, "run_times": {"this_property": ["r²SCAN+U single point, 20 runs (18 atoms, 48 k-points, spin-polarised): 30 to 55 s each on 4 vCPUs (AMD EPYC), summing to 15 min.", "r²SCAN+U single point, 18 runs (36 atoms, spin-polarised): from 26 s to 51 s (both of those: 30 k-points) on 16 vCPUs (AMD EPYC), summing to 11 min.", "UppASD, classical Heisenberg Monte Carlo temperature scan with the model's ground state (6 spins and 25 couplings per cell, supercells of some thousands of spins): 25 s on 16 vCPUs (AMD EPYC).", "Together these used 4.0 vCPU-hours."]}}